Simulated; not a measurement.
{"subject": "Diffusion of one Al adatom at an A step (with a square microfacet), with Ag in every second site of its edge, of Al(111)", "series": ["Al adatoms at an A step (with a square microfacet) of Al(111), with a solute in its edge, in which the solute changes"], "substrate": "The cell has Ag₂Al₇₈ and one adatom, in 11.28 × 11.63 Å at 90°, and is 24.7 Å high. It was cut from the fcc crystal (a = 3.990 Å in r²SCAN+rVV10), with close-packed rows along x, and its lowest 40 atoms are held. The slab is the vicinal (3 2 2) face, whose straight steps have no kinks and lie only four or five rows apart. The added element's arrangement is a chosen model, and wasn't compared with others, such as mixed, clustered or misfitted ones. The clean slab was relaxed in each semilocal method, also from one random shake, which found nothing lower by over 0.02 eV. No other reconstruction was tried, whatever the real face does.", "method": {"r²SCAN+rVV10": "Plane-wave PAW in the DFT code, with a cutoff of 450 eV (the middle of a smooth one), 3 × 3 k-points centred on Γ, Gaussian smearing of 0.15 eV extrapolated to zero, and a dipole correction. Sites and saddles were run without spin, unless a test of each found a lower magnetic state. Each site and saddle is converged to 0.03 eV/Å on DFT's own forces, and each saddle's DFT curvature along its path is negative or nearly zero, unless a doubt says otherwise. Forces had an SCF tolerance of 1e-6 eV an atom, which is looser than the default. Each energy had the default, and the program's search for lower electronic states.", "PBEsol": "Converged in the same way at its own lattice constant (+0.6%), with a cutoff of 420 eV. r²SCAN+rVV10's points didn't give its barriers, so it had a search of its own, from those paths.", "RPBE": "Converged in the same way at its own lattice constant (+1.9%), with a cutoff of 420 eV. Its points began at r²SCAN+rVV10's, and it had no search of its own for other sites or paths.", "search": "The learned potential PET-MAD-S v1.6.0, corrected to this case's 57 r²SCAN+rVV10 points, proposed the structures. From 24 unlike places it found 6 sites and traced 6 paths between sites, and 3 exchanges with one surface atom, of which DFT followed the lowest if it came within about 0.6 eV of the hops. Every energy here is DFT's, but which sites a saddle joins, and the stability of each point in other directions, rest on that corrected potential.", "left_out": "The energies have no zero-point or thermal part, and no spin–orbit coupling. The cell is neutral, and the surface has no defects but those named."}, "known_errors": ["Against 5 measured barriers along steps, r²SCAN+rVV10's median error is 35% (0.27 eV), and against 10 measured Ehrlich–Schwoebel barriers it is 0.15 eV (120% of their mean size), with 0.68 eV the worst. PBEsol's are 39% and 136%, and RPBE's 30% and 98%. Always guessing the median measured value would err by 18% and 0.05 eV (44%), so both miss our marks. It was noticed afterwards that one measured descent probably counts from a trap at the step's brink. Counted so, r²SCAN+rVV10's median error falls to 0.10 eV (85%), which still misses. Real steps have kinks, at which descent can be easier. On flat faces, mostly of metals, r²SCAN+rVV10's barriers have a median error of 26% against 87 measurements, which misses our mark of 20%.", "Against 26 measured adsorption energies of metal atoms, nearly all on metals, r²SCAN+rVV10's median error is 26% (0.53 eV; always guessing the measured median gives 15%), and it binds too strongly in 21. That misses our mark of 10%.", "A harder search from other starts, begun on another potential, was made for 7 random cases of this sort (1 slower one had not ended, and may do worse). It changed none of 27 barriers by over 0.03 eV, and 1 more had a value in only one of the searches. Rearranged structures are only met by chance, and it met one over 0.1 eV below the usual search's lowest in none of those cases.", "In 4 random cases at steps, one more layer with a finer k-mesh and more vacuum changed barriers by a mean of 0.02 eV (4% of their mean size) and at most 0.05 eV, and adsorption energies by a mean of 0.01 eV (1% or less of their mean size) and at most 0.01 eV. It changed one case's Ehrlich–Schwoebel barriers by more, from +0.09 to -0.06 eV by a hop, and from -0.07 to -0.16 by exchange. Wider terraces weren't tried. "], "meanings": "An adsorption energy is from the clean slab and the free atom, and is negative where the atom binds. The terrace's hop runs along the step, between the first and second rows behind the edge's own. A barrier for descending counts from the lowest site at the brink, or from the terrace's if the brink has none. An Ehrlich–Schwoebel barrier is the descent's saddle less that of the terrace's hop. In an exchange the adatom takes the place of an atom of the edge, and pushes it out to the step's foot. Exchange on the terrace and along the foot isn't covered, though on some (100) faces it is the terrace's easier move.", "doubts": ["Some of these results are doubtful; see the notes after them."], "energies_eV": {"barrier for hopping on the terrace": {"r²SCAN+rVV10": 0.035, "PBEsol": 0.038, "RPBE": 0.035}, "barrier for hopping along the step's foot": {"r²SCAN+rVV10": 0.444, "PBEsol": 0.383, "RPBE": 0.366}, "barrier for descending by a hop": {"r²SCAN+rVV10": 0.339, "RPBE": 0.383}, "Ehrlich–Schwoebel barrier, by a hop": {"r²SCAN+rVV10": 0.304, "RPBE": 0.343}, "barrier for descending by exchange": {"r²SCAN+rVV10": 0.015, "RPBE": 0.029}, "Ehrlich–Schwoebel barrier, by exchange": {"r²SCAN+rVV10": -0.019, "RPBE": -0.011}, "energy at the step's foot, from the terrace": {"r²SCAN+rVV10": -0.835, "PBEsol": -0.763, "RPBE": -0.614}, "adsorption energy at the step's foot": {"r²SCAN+rVV10": -3.588, "PBEsol": -3.635, "RPBE": -2.977}, "adsorption energy in the rearranged structure": {"r²SCAN+rVV10": -3.632}}, "not_found": ["The barrier for descending by a hop isn't given in PBEsol, as its search lost the site at the brink, and its route's top is only a move on the terrace, beside an Ag atom.", "The barrier for descending by exchange isn't given in PBEsol, as its search lost the site at the brink, and its route's top is only a move on the terrace, beside an Ag atom."], "agreement_between_methods": ["The barrier for hopping along the step's foot spans 0.078 eV among these 3 methods, or 20% of their mean size.", "The adsorption energy at the step's foot spans 0.658 eV among these 3 methods, or 19% of their mean size.", "Of descent by a hop and descent by exchange, descent by exchange is lower in r²SCAN+rVV10 and RPBE.", "They agree on the sign of each energy that more than one of them gives."], "rates_per_second": {"about": "At 25, 100, 250 and 400 °C, for crossing one copy of that saddle from the site that its barrier counts from, by transition-state theory with no tunnelling or recrossing. Every method takes r²SCAN+rVV10's prefactors, which treat the adatom alone, on a held slab, as a quantum harmonic oscillator. The prefactors haven't been checked against measurements, and an error of 0.1 eV in a barrier changes a rate 49-fold at 25 °C and 5.6-fold at 400 °C.", "hopping on the terrace": {"prefactor": "6.7e12, 6.6e12, 6.5e12, 6.5e12 (assumed to be that for hopping along the step's foot, so these rates may be tenfold off or more)", "note": "The barrier is under 3 kT from 25 °C in r²SCAN+rVV10, PBEsol and RPBE. The motion is then no longer by separate hops, and the rate is only a scale.", "r²SCAN+rVV10": "1.7e12, 2.2e12, 3.0e12, 3.6e12", "PBEsol": "1.5e12, 2.0e12, 2.8e12, 3.4e12", "RPBE": "1.7e12, 2.2e12, 3.0e12, 3.6e12", "fastest_over_slowest": "1.1, 1.1, 1.1, 1.1"}, "hopping along the step's foot": {"prefactor": "6.7e12, 6.6e12, 6.5e12, 6.5e12 (from vibrations of 5.2, 6.1 and 6.8 THz at the site, and 5.1 and 6.6 THz across the saddle)", "r²SCAN+rVV10": "2.1e5, 6.7e6, 3.4e8, 3.1e9", "PBEsol": "2.3e6, 4.4e7, 1.3e9, 8.8e9", "RPBE": "4.4e6, 7.5e7, 1.9e9, 1.2e10", "fastest_over_slowest": "21, 11, 5.6, 3.8"}, "descending by a hop": {"prefactor": "2.2e12, 2.2e12, 2.2e12, 2.2e12 (from vibrations of 2.9, 4.7 and 6.6 THz at the site, and 6.0 and 6.7 THz across the saddle)", "r²SCAN+rVV10": "4.1e6, 5.9e7, 1.2e9, 6.5e9", "RPBE": "7.5e5, 1.5e7, 4.6e8, 3.0e9", "fastest_over_slowest": "5.5, 3.9, 2.7, 2.1"}, "descending by exchange": {"prefactor": "6.7e12, 6.6e12, 6.5e12, 6.5e12 (assumed to be that for hopping along the step's foot, so these rates may be tenfold off or more)", "note": "The barrier is under 3 kT from 25 °C in r²SCAN+rVV10 and RPBE. The motion is then no longer by separate hops, and the rate is only a scale.", "r²SCAN+rVV10": "3.8e12, 4.2e12, 4.7e12, 5.0e12", "RPBE": "2.2e12, 2.7e12, 3.4e12, 3.9e12", "fastest_over_slowest": "1.7, 1.5, 1.4, 1.3"}}, "sites_and_saddles_in_r²SCAN+rVV10": {"terrace site": {"nearest_neighbours_A": "1 Al at 2.59, 1 Al at 2.60, 1 Al at 2.91, 1 Al at 3.02", "distance_beyond_the_edge's_row_A": -3.53, "height_over_the_edge's_row_A": 2.01, "most_displaced_atom_of_the_slab": "Al, by 0.25 Å", "adatom's_Hirshfeld_moment_muB": 0.0, "change_in_the_work_function_eV": 0.07, "atoms_around_the_adatom_A": "Al 0.00 0.00 0.00; Al 0.71 1.00 -2.28; Al -0.91 -1.69 -1.76; Al 1.96 -1.43 -1.60; Al -2.09 0.83 -2.01; Ag 0.62 -3.89 -1.37"}, "saddle on the terrace": {"energy_over_the_terrace_site_eV": 0.035, "nearest_neighbours_A": "1 Al at 2.62, 2 Al at 2.68", "distance_beyond_the_edge's_row_A": -3.34, "height_over_the_edge's_row_A": 2.08, "most_displaced_atom_of_the_slab": "Al, by 0.12 Å", "adatom's_Hirshfeld_moment_muB": 0.0, "change_in_the_work_function_eV": 0.07, "adatom's_rough_share_of_the_motion_along_the_path": 0.66, "atoms_around_the_adatom_A": "Al 0.00 0.00 0.00; Al 0.01 1.14 -2.36; Al -1.41 -1.37 -1.82; Al 1.43 -1.36 -1.82; Al -2.82 1.04 -2.27; Al 2.83 1.05 -2.27; Al 0.01 -3.81 -1.40"}, "site at the brink": {"energy_over_the_terrace_site_eV": 0.0, "nearest_neighbours_A": "1 Al at 2.60, 1 Al at 2.69, 1 Al at 2.73", "distance_beyond_the_edge's_row_A": -1.21, "height_over_the_edge's_row_A": 2.03, "most_displaced_atom_of_the_slab": "Al, by 0.28 Å", "adatom's_Hirshfeld_moment_muB": 0.0, "change_in_the_work_function_eV": 0.07, "atoms_around_the_adatom_A": "Al 0.00 0.00 0.00; Al 0.10 -1.87 -1.80; Al -1.32 0.84 -2.19; Al 1.47 0.81 -2.16; Ag -2.71 -1.44 -1.82; Ag 2.92 -1.46 -1.84; Al 0.09 3.18 -2.68"}, "saddle of the descent by a hop": {"energy_over_the_terrace_site_eV": 0.339, "nearest_neighbours_A": "1 Ag at 2.47, 1 Al at 2.58", "distance_beyond_the_edge's_row_A": 0.77, "height_over_the_edge's_row_A": 1.62, "most_displaced_atom_of_the_slab": "Al, by 0.37 Å", "adatom's_Hirshfeld_moment_muB": 0.0, "change_in_the_work_function_eV": -0.05, "adatom's_rough_share_of_the_motion_along_the_path": 0.96, "atoms_around_the_adatom_A": "Al 0.00 0.00 0.00; Ag 1.61 0.55 -1.79; Al -1.89 0.37 -1.71; Al -0.15 2.70 -2.11; Al 1.29 -1.70 -3.39; Al -0.14 0.65 -4.02; Al -1.52 -1.74 -3.49"}, "saddle of the descent by exchange": {"energy_over_the_terrace_site_eV": 0.015, "nearest_neighbours_A": "1 Al at 2.57, 1 Al at 2.59, 1 Ag at 2.84, 1 Al at 2.85", "distance_beyond_the_edge's_row_A": -0.88, "height_over_the_edge's_row_A": 1.74, "most_displaced_atom_of_the_slab": "Al, by 0.72 Å", "adatom's_Hirshfeld_moment_muB": 0.0, "change_in_the_work_function_eV": 0.06, "adatom's_rough_share_of_the_motion_along_the_path": 0.31, "atoms_around_the_adatom_A": "Al 0.00 0.00 0.00; Al -0.98 -1.78 -1.57; Al 0.91 1.36 -2.02; Ag 2.20 -0.97 -1.51; Al -1.86 1.09 -1.87; Al 0.76 -0.94 -3.79; Ag -3.56 -1.10 -1.61"}, "site at the step's foot": {"energy_over_the_terrace_site_eV": -0.835, "nearest_neighbours_A": "1 Al at 2.68, 1 Al at 2.69, 1 Al at 2.70, 1 Ag at 2.72, 1 Al at 2.72", "distance_beyond_the_edge's_row_A": 2.26, "height_over_the_edge's_row_A": -0.05, "most_displaced_atom_of_the_slab": "Al, by 0.24 Å", "adatom's_Hirshfeld_moment_muB": 0.0, "change_in_the_work_function_eV": 0.03, "atoms_around_the_adatom_A": "Al 0.00 0.00 0.00; Al 1.49 2.20 -0.36; Al -1.47 0.09 -2.25; Al 1.49 0.07 -2.25; Ag -1.44 2.27 -0.40; Al 0.02 -2.25 -1.52; Al 0.03 2.48 -2.77; Al -2.81 -2.32 -1.76; Al 2.85 -2.31 -1.74"}, "saddle along the step's foot": {"energy_over_the_terrace_site_eV": -0.392, "nearest_neighbours_A": "1 Al at 2.60, 1 Ag at 2.72, 2 Al at 2.80", "distance_beyond_the_edge's_row_A": 2.79, "height_over_the_edge's_row_A": -0.12, "most_displaced_atom_of_the_slab": "Al, by 0.33 Å", "adatom's_Hirshfeld_moment_muB": 0.0, "change_in_the_work_function_eV": 0.04, "adatom's_rough_share_of_the_motion_along_the_path": 0.88, "atoms_around_the_adatom_A": "Al 0.00 0.00 0.00; Al 0.00 0.66 -2.51; Ag 0.00 2.68 -0.44; Al -1.41 -1.76 -1.67; Al 1.41 -1.76 -1.67; Al -2.83 0.59 -2.18; Al 2.83 0.59 -2.18; Al -2.82 2.72 -0.40; Al 2.83 2.72 -0.40"}, "rearranged structure": {"energy_over_the_terrace_site_eV": -0.88, "nearest_neighbours_A": "1 Ag at 2.65, 1 Al at 2.76, 1 Al at 2.77, 1 Al at 2.79, 1 Al at 2.83, 1 Al at 2.88", "distance_beyond_the_edge's_row_A": -0.0, "height_over_the_edge's_row_A": 0.1, "most_displaced_atom_of_the_slab": "Ag, by 2.73 Å, with its neighbours 2 Al at 2.61, 2 Al at 2.65, 1 Al at 2.75 Å", "adatom's_Hirshfeld_moment_muB": 0.0, "change_in_the_work_function_eV": -0.01, "atoms_around_the_adatom_A": "Al 0.00 0.00 0.00; Ag 1.48 -2.19 0.20; Al -1.34 2.35 -0.54; Al -2.77 -0.01 -0.07; Al 1.46 2.32 -0.54; Al -1.36 0.26 -2.47; Al 1.48 0.25 -2.45; Al -0.02 -2.16 -1.94; Al 2.94 0.01 -0.04; Al 0.06 2.64 -2.96; Al -2.78 -2.17 -1.85; Al 2.96 -2.17 -1.96"}}, "clean_surface": {"work_function_eV": {"r²SCAN+rVV10": 4.21, "PBEsol": 4.17, "RPBE": 4.02}}, "free_atom": {"moment_muB": {"r²SCAN+rVV10": 1.0, "PBEsol": 1.0, "RPBE": 1.0}}, "notes_on_the_results": {"doubts": ["The search met a structure in which the atom has gone beneath the surface, or displaced or reacted with its atoms, and which is 0.04 eV lower in r²SCAN+rVV10. So any barriers are those of a metastable adatom, and the barrier to that structure, which wasn't calculated, may be lower."]}, "run_times": ["r²SCAN+rVV10 relaxation of a bulk metal in the DFT code (1 atoms): 7 s on 8 vCPUs (AMD EPYC).", "r²SCAN+rVV10 relaxation of a clean slab (80 atoms): 181 s on 16 vCPUs (AMD EPYC).", "search for sites and paths on the learned potential PET-MAD-S v1.6.0 (81 atoms): 429 s on 8 vCPUs (Intel Xeon).", "r²SCAN+rVV10 single points that steer the search in the DFT code, 7 runs (81 atoms): 13 to 14 s each on one H100.", "search for sites and paths on the learned potential PET-MAD-S v1.6.0, corrected to the DFT points so far, 11 runs (81 atoms): 274 to 974 s each on 8 vCPUs (AMD EPYC, Intel Xeon).", "r²SCAN+rVV10 points that settle a minimum, and its search for lower states, in the DFT code, 6 runs (81 atoms): 26 to 54 s each on one H100.", "r²SCAN+rVV10 points that settle a saddle, and its search for lower states, in the DFT code, 9 runs (81 atoms): 31 to 47 s each on one H100.", "r²SCAN+rVV10 single point of a clean slab, with the search for lower states, in the DFT code (80 atoms): 19 s on one H100.", "r²SCAN+rVV10 states of a free atom in the DFT code (1 atoms): 222 s on 8 vCPUs (AMD EPYC).", "r²SCAN+rVV10 single points for the adatom's vibrations in the DFT code, 6 runs (81 atoms): 17 to 25 s each on one H100.", "PBEsol relaxation of a bulk metal in the DFT code (1 atoms): 5 s on 8 vCPUs (AMD EPYC).", "PBEsol relaxation of a clean slab, 2 runs (80 atoms): 12 to 24 s each on one H100.", "PBEsol single point of a clean slab, with the search for lower states, in the DFT code (80 atoms): 21 s on one H100.", "PBEsol states of a free atom in the DFT code (1 atoms): 65 s on 8 vCPUs (AMD EPYC).", "PBEsol points that settle a minimum, and its search for lower states, in the DFT code, 8 runs (81 atoms): 22 to 54 s each on one H100.", "PBEsol points that settle a saddle, and its search for lower states, in the DFT code, 12 runs (81 atoms): 23 to 35 s each on one H100.", "PBEsol single points that steer the search in the DFT code, 5 runs (81 atoms): 9 to 17 s each on one H100.", "RPBE relaxation of a bulk metal in the DFT code (1 atoms): 6 s on 8 vCPUs (AMD EPYC).", "RPBE relaxation of a clean slab, 2 runs (80 atoms): 9 to 17 s each on one H100.", "RPBE single point of a clean slab, with the search for lower states, in the DFT code (80 atoms): 17 s on one H100.", "RPBE states of a free atom in the DFT code (1 atoms): 41 s on 8 vCPUs (AMD EPYC).", "RPBE points that settle a minimum, and its search for lower states, in the DFT code, 5 runs (81 atoms): 23 to 39 s each on one H100.", "RPBE points that settle a saddle, and its search for lower states, in the DFT code, 7 runs (81 atoms): 21 to 41 s each on one H100."]}